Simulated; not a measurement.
{"formula": "Hg3BeTe4", "space_group": "P-43m", "property": "orbital make-up of the electronic states", "method": {"name": "r²SCAN+rVV10, with Löwdin's projections of the states", "program": "our DFT code", "known_error": "In our tests on 61 crystals, our DFT code and VASP agreed within 0.05 eV on a centre and 1 point on a share nine times in ten, but another choice of orbitals often changes a share by 10 to 60% of itself, and typically moves a centre by 0.1 eV, or by 0.3 for an early metal's d and 0.7 for a metal's p."}, "notes": ["Our DFT code projects the states on free atoms' orbitals, made orthogonal by Löwdin's method, and our own script averages over energy, so counts and shares are approximate.", "A shell's centre is the mean energy of the middle 80% of its filled states, over all its element's atoms, and its marks are the means around their 10% and 90% points. Its count includes its share of the bonds, so a formally empty shell has one too.", "Energies are from the valence-band top, and states are counted down to −17 eV. A shell may have gaps between its marks, so its centre is a mean and needn't be a level. Weight in a distant band can pull a mark far out, and the centre too.", "The shares of the highest filled and the lowest empty state are means over any states that are degenerate with them. Those within 0.3 eV can differ, since a flatter band nearby can outweigh that state.", "These states are calculated without spin–orbit coupling, which would split Hg 5d and Te 5p, and could mix or swap the make-up of the band edges.", "The remaining notes are on the crystal's structure and ground state.", "The ground state's two gaps alone don't show whether spin–orbit coupling has inverted the bands.", "Without spin–orbit coupling, a narrow gap in r²SCAN+rVV10 of a compound of Sb, Te, Hg or Tl can be too wide as well as too narrow.", "With spin–orbit coupling a gap in r²SCAN+rVV10 is usually too narrow, unless the bands are inverted, so it needn't be nearer the real one than the gap without."], "caution": "Some of these results are doubtful; see the notes after them.", "structure": {"cell": {"a": 6.295}, "sites": [["Hg", "3c", 0, 0.5, 0.5], ["Be", "1a", 0, 0, 0], ["Te", "4e", 0.227, 0.227, 0.227]], "relaxed_in": "r²SCAN+rVV10", "starting_structure": "a calculated one, made by putting other elements into a structure from the Materials Project or the Crystallography Open Database and relaxing it with the learned potential PET-OMat"}, "values": {"filled_shells": {"Hg 5d": {"electrons_per_atom": 10.0, "centre_eV": -6.94, "lower_mark_eV": -7.2, "upper_mark_eV": -6.2}, "Te 5s": {"electrons_per_atom": 1.8, "centre_eV": -11.26, "lower_mark_eV": -11.9, "upper_mark_eV": -7.1}, "Te 5p": {"electrons_per_atom": 4.7, "centre_eV": -2.48, "lower_mark_eV": -5.8, "upper_mark_eV": -0.6}}, "shares_within_0.3_eV_of_the_valence_band_top_percent": {"Te 5p": 88, "Hg 5d": 7, "the rest": 4}, "shares_within_0.3_eV_of_the_conduction_band_bottom_percent": {"Te 5s": 24, "Te 5p": 17, "the rest": 58}, "shares_of_the_highest_filled_state_percent": {"Te 5p": 89, "Hg 5d": 7, "the rest": 4}, "shares_of_the_lowest_empty_state_percent": {"Te 5s": 29, "Te 5p": 6, "the rest": 65}}, "ground_state": {"method": "r²SCAN+rVV10", "program": "our DFT code", "energy_above_hull_meV_per_atom": 28, "magnetic_order": "none"}, "notes_on_the_results": {"notes": ["At the conduction-band bottom the band is so light that few k-points lie near it, so the shares within 0.3 eV of it may be off by 10 points.", "The rest of the states lies in shells that aren't named, such as most elements' outer s, or in no orbital, as between the atoms. At the conduction-band bottom it is so large that the named shells are a poor description. Most metals' empty p shells aren't projected on, so their neighbours' counts and shares take in part of that weight."]}, "run_times": {"this_property": ["Our DFT code, r²SCAN+rVV10 single point with density of states (8 atoms, 5×5×5 k-mesh, 9×9×9 k-mesh for the density of states): 13 s on 16 vCPUs (AMD EPYC)."]}}